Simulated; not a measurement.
{"formula": "C7H8O3S", "space_group": "P2_12_12_1", "property": "spin–orbit splittings at the band edges", "method": {"name": "r²SCAN with spin–orbit coupling", "program": "dft", "known_error": "In our tests on 11 semiconductors with no atom heavier than tellurium, r²SCAN's split-off energies were typically 5% under the measured ones (in Carrier and Wei, arXiv:cond-mat/0403409), while its gaps are usually too narrow, and its spin splittings have had only one test against measurement (Sakano et al., arXiv:1205.3005)."}, "notes": ["The bands, and so the gap, were made self-consistent with spin–orbit coupling, with no atom moved.", "Coordinates of k are in the reciprocal axes of the conventional cell.", "The remaining notes are on the crystal's structure and ground state.", "In a crystal of molecules, the gap in r²SCAN+rVV10 was typically 35 to 45% narrower than by G₀W₀ in our tests."], "structure": {"cell": {"a": 4.835, "b": 7.808, "c": 18.507}, "sites": [["C", "4a", -0.0024, 0.1092, 0.0801], ["C", "4a", 0.0213, 0.0532, 0.3656], ["C", "4a", 0.0559, 0.3871, 0.1207], ["C", "4a", 0.1467, 0.5516, 0.716], ["C", "4a", 0.1998, 0.9171, 0.596], ["C", "4a", 0.228, 0.672, 0.6666], ["C", "4a", 0.2391, 0.1533, 0.4027], ["H", "4a", -0.0159, 0.5595, 0.7556], ["H", "4a", 0.0605, 0.5439, 0.4696], ["H", "4a", 0.0734, 0.8683, 0.5516], ["H", "4a", 0.1293, 0.5624, 0.375], ["H", "4a", 0.0776, 0.9273, 0.9106], ["H", "4a", 0.1575, 0.0529, 0.6042], ["H", "4a", 0.2004, 0.7377, 0.8688], ["H", "4a", 0.1889, 0.7509, 0.9984], ["O", "4a", 0.0627, 0.7879, 0.431], ["O", "4a", 0.1217, 0.8326, 0.6622], ["O", "4a", 0.1448, 0.2125, 0.472], ["S", "4a", 0.1673, 0.6333, 0.2057]], "relaxed_in": "r²SCAN+rVV10", "starting_structure": "a measured one from the Crystallography Open Database"}, "values": {"r²SCAN_gap_without_the_coupling_eV": 3.73, "r²SCAN_gap_with_the_coupling_eV": 3.73, "valence_top_at": "zone-boundary point k = (0.5, 0, 0.5)", "conduction_bottom_at": "near k = (0.44, 0, 0.5)", "valence_spin_splitting_meV": 0, "conduction_spin_splitting_meV": 0}, "ground_state": {"method": "r²SCAN+rVV10", "program": "dft", "energy_above_hull_meV_per_atom": 272, "magnetic_order": "none"}, "notes_on_the_results": {"notes": ["Without the coupling, neither edge is a threefold level that lies clear of the other bands, so no split-off energy is given.", "Spins at the valence edge: the band's two branches lie within 1 meV of each other. At the zone-boundary point k = (0.5, 0, 0.5) the level is fourfold, or nearly, so no one linear coefficient describes it.", "Spins at the conduction edge: the band's two branches lie within 1 meV of each other. The edge lies 0.081 Å⁻¹ from the zone-boundary point k = (0.5, 0, 0.5), where time reversal makes them meet, and 7.9 meV lower than the band there. That is more than the splitting, so the edge has been moved by something else, and no linear coefficient describes it."]}, "run_times": {"this_property": ["r²SCAN single point, 2 runs (76 atoms): 18 s (18 k-points) and 56 s (56 k-points) on 16 vCPUs (Intel Xeon).", "r²SCAN single point with band energies, 5 runs (76 atoms, 18 k-points): from 18 s (bands at 6 k-points) to 61 s (bands at 27 k-points) on 16 vCPUs, summing to 3.5 min.", "r²SCAN+SOC single point with band energies (76 atoms, 18 k-points, with a search for the band edges over many further k-points): 5.2 min on 16 vCPUs (Intel Xeon).", "Together these used 2.6 vCPU-hours."]}}